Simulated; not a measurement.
{"formula": "K2N3", "space_group": "Fdd2", "property": "Bader charges", "method": {"name": "r²SCAN+rVV10, with Bader's analysis of the density", "program": "our DFT code", "known_error": "In our tests on over 100 crystals, our DFT code's and VASP's mean charges of an element differed by 0.01 e in the median, and by about 0.3 e at most, in perchlorates, where our DFT code's match a calculation with all the electrons."}, "notes": ["Sites are numbered by element in the order of the structure's list, and are given only where an element's atoms differ by 0.05 e or more.", "A Bader charge is not an oxidation state: in a salt it's usually smaller, and in an alloy it also counts how the atoms share the space.", "Our own script averages the atoms' charges, and gives any maximum of the density on a bond between two like atoms of a non-metal or metalloid to those atoms.", "Electrons between the atoms, as in an electride, count as an atom's unless the density has a maximum there.", "The remaining notes are on the crystal's structure and ground state.", "r²SCAN makes azides too stable beside N₂. So an azide can seem stable though the real one would release energy by giving off N₂."], "values": {"mean_charges_e": {"K": 0.48, "N": -0.32}, "charges_of_unlike_sites_e": {"N1": -0.26, "N2": -0.35}, "mean_basin_volumes_Å3": {"K": 52.4, "N": 18.9}}, "structure": {"cell": {"a": 10.37, "b": 30.532, "c": 4.209}, "sites": [["K", "16b", 0.0443, 0.19, 0], ["N", "8a", 0, 0, 0.2499], ["N", "16b", 0.1112, 0.4924, 0.7499]], "relaxed_in": "r²SCAN+rVV10", "starting_structure": "a calculated one from the Alexandria database"}, "ground_state": {"method": "r²SCAN+rVV10", "program": "our DFT code", "energy_above_hull_meV_per_atom": 115, "magnetic_order": "none"}, "notes_on_the_results": {"notes": ["The basins leave out 3% of the cell, where the density is under 0.001 electrons per bohr³."]}, "run_times": {"this_property": ["Our DFT code, r²SCAN+rVV10 single point with Bader charges (10 atoms, 288 k-points): 24 s on 16 vCPUs (Intel Xeon)."]}}